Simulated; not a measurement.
{"material": "LaSn₃ on Ge(110)", "family": "metallic compounds on silicon and germanium", "design": {"semiconductor": "Ge", "face": "(110)", "contact": "LaSn3"}, "name": "LaSn₃ on Ge(110)", "semiconductor": "Ge", "semiconductor_face": "(110)", "contact": "LaSn3", "contact_structure": "relaxed from COD 5910073", "contact_space_group": "Pm-3m", "spin": "none, so any magnetic order is left out", "terminating_element": null, "segregated_element": null, "method": "Periodic cells of alternating semiconductor and contact, each with two interfaces and its own orientation of the contact, which takes the strain. The learned potential PET-MAD chose each cell's endings and arrangement. Our DFT code then relaxed all but the semiconductor's middle in r²SCAN (PAW, 480 eV). A barrier joins r²SCAN's Fermi level to the bulk's HSE06 band edges through the electrostatic potential in that middle, with spin–orbit coupling in the valence edge. It and the interface energy are means of the cell's two interfaces. The interface energy is against the bulk semiconductor and the strained contact, whose strain energy is the learned potential's, at the chemical potentials given, which are in the middle of any range that is left free, and against the pure element for any added atoms. That with no reservoir has each cell at the potentials that favour it least, of those that the two crystals allow. A relaxation has settled once its forces are under 0.12 eV/Å and the next step promises under 0.03 eV, or once they are under 0.35 eV/Å and two steps have gained under 0.03 eV.", "check_against_measurements": {"summary": "This method failed its comparison with measurements on such contacts. Against published barriers of 12 compound contacts on Si and Ge, half of them sputtered nitrides and most with one reading, it was 0.30 eV off (root mean square). The difference between two contacts was 0.36 eV off, which is worse than the 0.26 eV of predicting none, and had the right sign in only 7 of 18 pairs that differ by 0.2 eV or more. Three of the nitrides, including the worst miss, had an amorphous layer at the interface, which the calculation lacks, but it fails without them too. SiGe and interface energies are unchecked. So these values are this method's, and aren't known to be a real contact's.", "properties": {}}, "known_limit": "In the comparison with measurements, six of the seven contacts on Ge whose electron barriers were calculated under 0.35 eV measure 0.49 to 0.60 eV. So a low calculated electron barrier on Ge, or a high one for holes, is probably not a real contact's.", "notes": ["every interface is clean and at 0 K; the search lets the outer 3 to 4 Å of each crystal mix, which for a reactive metal can take up most or all of the contact, as that may be only 11 Å thick", "the search is short and can miss the lowest arrangement, and the barriers have no image lowering or band bending", "the k-mesh is shifted to leave out the zone's centre, so states at a band's very edge aren't sampled; a negative barrier means that the Fermi level lies in the band, and its size is rough", "VASP supplied the band edges' small steps from the k-mesh to the true extrema, and the spin–orbit shift"], "caution": "Some of these results are doubtful; see the notes after them.", "electron_barrier_eV": 0.53, "hole_barrier_eV": 0.12, "hse06_band_gap_eV": 0.65, "interface_energy_J_per_m2": 0.36, "interface_energy_with_no_reservoir_J_per_m2": 1.13, "values_are": "means over the cells", "cells_without_a_result": 0, "barrier_standard_error_eV": 0.1, "barrier_standard_error_is": "from the 0.14 eV by which such a contact's cells usually scatter", "chemical_potentials_against_the_elements_eV": {"Ge": 0.0, "La": -1.31, "Sn": -0.44}, "cells": [{"contact_face": "(110)", "contact_strains_percent": [2.4, 2.4], "area_angstrom2": 68.3, "formula": "Ge78La14Sn25", "electron_barrier_eV": 0.52, "hole_barrier_eV": 0.13, "interface_energy_J_per_m2": 0.28, "rough_electron_barriers_at_the_semiconductors_upper_and_lower_faces_from_the_field_in_its_middle_eV": [0.44, 0.6], "depth_of_the_deepest_atom_whose_bonding_differs_from_the_bulks_angstrom": 3.8, "k_mesh": [4, 4, 1], "largest_force_eV_per_angstrom": 0.099, "relaxation_settled": true, "thickest_mixed_layer_angstrom": 1.8, "contact_atoms": 39, "contact_atoms_over_3.6_angstrom_from_the_semiconductors": 27, "structure_from_the_learned_potential": {"lattice_angstrom": [[4.013, 5.676, 0.0], [-8.027, 5.676, 0.0], [-2.444, -0.975, 42.982]], "species": ["Sn", "Sn", "Sn", "Sn", "La", "Sn", "La", "La", "Ge", "Ge", "Ge", "Ge", "Ge", "Ge", "Ge", "La", "Ge", "Ge", "Ge", "Ge", "Ge", "Ge", "Ge", "Ge", "Ge", "Ge", "Ge", "Ge", "Ge", "Ge", "Ge", "Ge", "Ge", "Ge", "Ge", "Ge", "Ge", "Ge", "Ge", "Ge", "Ge", "Ge", "Ge", "Ge", "Ge", "Ge", "Ge", "Ge", "Ge", "Ge", "Ge", "Ge", "Ge", "Ge", "Ge", "Ge", "Ge", "Ge", "Ge", "Ge", "Ge", "Ge", "Ge", "Ge", "Ge", "Ge", "Ge", "Ge", "Ge", "Ge", "Ge", "Ge", "Ge", "Ge", "Ge", "Ge", "Ge", "Ge", "Ge", "Ge", "Ge", "Ge", "Ge", "Ge", "Ge", "Ge", "La", "Ge", "La", "La", "La", "Sn", "Sn", "Sn", "Sn", "Sn", "Sn", "Sn", "Sn", "La", "La", "Sn", "Sn", "Sn", "Sn", "Sn", "Sn", "La", "La", "Sn", "Sn", "Sn", "Sn", "Sn", "Sn", "La", "La"], "cartesian_positions_angstrom": [[2.794, 4.438, -16.418], [-3.47, 4.157, -16.364], [-1.149, 7.347, -16.281], [-5.528, 7.576, -14.738], [-1.861, 1.538, -14.784], [0.31, 3.983, -14.705], [-2.462, 10.011, -14.58], [-2.442, 5.735, -13.58], [-0.146, 8.046, -13.115], [0.655, 5.567, -12.508], [3.214, 5.281, -12.445], [-4.401, 8.455, -12.448], [-5.6, 5.552, -11.703], [-2.064, 8.685, -11.66], [-2.34, 3.328, -11.591], [0.795, 2.582, -11.377], [-3.612, 5.171, -10.296], [-7.992, 5.672, -10.076], [0.139, 5.742, -9.982], [-1.971, 6.996, -9.897], [-1.957, 1.596, -9.826], [-6.04, 8.268, -8.27], [-4.14, 9.875, -8.051], [-4.036, 4.245, -8.032], [0.128, 4.208, -7.993], [-2.066, 8.524, -7.986], [-1.978, 2.957, -7.858], [-2.007, 7.095, -6.02], [-6.02, 7.095, -6.02], [2.007, 7.095, -6.02], [-4.013, 5.676, -6.02], [-8.027, 5.676, -6.02], [0.0, 5.676, -6.02], [-4.013, 4.257, -4.013], [-4.013, 9.932, -4.013], [0.0, 4.257, -4.013], [-2.007, 8.514, -4.013], [-6.02, 8.514, -4.013], [-2.007, 2.838, -4.013], [-2.007, 7.095, -2.007], [-6.02, 7.095, -2.007], [2.007, 7.095, -2.007], [-4.013, 5.676, -2.007], [-8.027, 5.676, -2.007], [0.0, 5.676, -2.007], [-4.013, 4.257, 0.0], [-4.013, 9.932, 0.0], [0.0, 4.257, 0.0], [-2.007, 8.514, 0.0], [-6.02, 8.514, 0.0], [-2.007, 2.838, 0.0], [-2.007, 7.095, 2.007], [-6.02, 7.095, 2.007], [2.007, 7.095, 2.007], [-4.013, 5.676, 2.007], [-8.027, 5.676, 2.007], [0.0, 5.676, 2.007], [-4.013, 4.257, 4.013], [-4.013, 9.932, 4.013], [0.0, 4.257, 4.013], [-2.007, 8.514, 4.013], [-6.02, 8.514, 4.013], [-2.007, 2.838, 4.013], [-2.007, 7.095, 6.02], [-6.02, 7.095, 6.02], [2.007, 7.095, 6.02], [-4.013, 5.676, 6.02], [-8.027, 5.676, 6.02], [0.0, 5.676, 6.02], [-4.007, 4.211, 7.965], [-1.984, 2.826, 7.985], [-4.03, 9.968, 8.067], [1.999, 2.845, 8.054], [-2.035, 8.515, 8.072], [-0.009, 4.299, 8.087], [-3.836, 5.472, 10.026], [-2.048, 1.524, 10.05], [-5.957, 7.106, 10.083], [-0.005, 0.054, 10.111], [-2.052, 7.141, 10.14], [-0.012, 5.734, 10.141], [-2.461, 3.573, 11.439], [1.832, 2.833, 12.17], [-4.178, 10.099, 12.233], [-0.161, 4.525, 12.313], [-2.526, 7.985, 12.501], [-5.164, 5.421, 12.739], [0.006, 8.104, 13.02], [-0.887, 1.74, 13.593], [-4.698, 8.956, 15.067], [-0.863, 6.112, 15.135], [-3.282, 3.762, 15.232], [-6.605, 6.045, 15.57], [2.245, 6.1, 16.668], [0.279, 3.212, 16.632], [-1.799, 9.016, 16.854], [-3.837, 6.292, 16.923], [-5.024, 9.128, 18.399], [-0.64, 6.078, 18.418], [-6.947, 6.19, 18.744], [-2.652, 3.231, 18.434], [-3.836, 6.097, 20.076], [0.248, 3.417, 20.147], [-1.728, 8.979, 20.02], [2.162, 6.216, 20.321], [-6.741, 6.166, 21.952], [-2.876, 3.329, 21.761], [-4.738, 9.006, 21.734], [-0.913, 6.16, 21.751], [-1.782, 9.004, 23.452], [2.249, 6.2, 23.515], [-3.812, 6.273, 23.492], [0.205, 3.26, 23.406], [-4.765, 9.064, 25.061], [-0.596, 6.25, 24.986], [-6.714, 6.143, 25.194], [-2.798, 3.535, 25.067]]}, "structure_relaxed_in_r2scan": {"lattice_angstrom": [[4.013, 5.676, 0.0], [-8.027, 5.676, 0.0], [-2.399, -0.983, 43.061]], "species": ["Sn", "Sn", "Sn", "Sn", "La", "Sn", "La", "La", "Ge", "Ge", "Ge", "Ge", "Ge", "Ge", "Ge", "La", "Ge", "Ge", "Ge", "Ge", "Ge", "Ge", "Ge", "Ge", "Ge", "Ge", "Ge", "Ge", "Ge", "Ge", "Ge", "Ge", "Ge", "Ge", "Ge", "Ge", "Ge", "Ge", "Ge", "Ge", "Ge", "Ge", "Ge", "Ge", "Ge", "Ge", "Ge", "Ge", "Ge", "Ge", "Ge", "Ge", "Ge", "Ge", "Ge", "Ge", "Ge", "Ge", "Ge", "Ge", "Ge", "Ge", "Ge", "Ge", "Ge", "Ge", "Ge", "Ge", "Ge", "Ge", "Ge", "Ge", "Ge", "Ge", "Ge", "Ge", "Ge", "Ge", "Ge", "Ge", "Ge", "Ge", "Ge", "Ge", "Ge", "Ge", "La", "Ge", "La", "La", "La", "Sn", "Sn", "Sn", "Sn", "Sn", "Sn", "Sn", "Sn", "La", "La", "Sn", "Sn", "Sn", "Sn", "Sn", "Sn", "La", "La", "Sn", "Sn", "Sn", "Sn", "Sn", "Sn", "La", "La"], "cartesian_positions_angstrom": [[2.772, 4.434, -16.401], [-3.478, 4.188, -16.378], [-1.214, 7.362, -16.271], [-5.443, 7.602, -14.746], [-1.899, 1.534, -14.81], [0.311, 3.985, -14.667], [-2.486, 10.022, -14.585], [-2.434, 5.737, -13.534], [-0.117, 8.084, -13.112], [0.671, 5.6, -12.492], [3.229, 5.308, -12.457], [-4.412, 8.48, -12.417], [-5.599, 5.473, -11.637], [-2.043, 8.647, -11.672], [-2.337, 3.324, -11.554], [0.808, 2.544, -11.362], [-3.606, 5.138, -10.249], [-8.002, 5.656, -10.071], [0.145, 5.736, -9.977], [-1.973, 6.977, -9.888], [-1.958, 1.588, -9.809], [-6.022, 8.234, -8.282], [-4.149, 9.874, -8.045], [-4.036, 4.23, -8.003], [0.146, 4.177, -7.977], [-2.074, 8.522, -7.984], [-1.981, 2.955, -7.854], [-2.007, 7.095, -6.02], [-6.02, 7.095, -6.02], [2.007, 7.095, -6.02], [-4.013, 5.676, -6.02], [-8.027, 5.676, -6.02], [0.0, 5.676, -6.02], [-4.013, 4.257, -4.013], [-4.013, 9.932, -4.013], [0.0, 4.257, -4.013], [-2.007, 8.514, -4.013], [-6.02, 8.514, -4.013], [-2.007, 2.838, -4.013], [-2.007, 7.095, -2.007], [-6.02, 7.095, -2.007], [2.007, 7.095, -2.007], [-4.013, 5.676, -2.007], [-8.027, 5.676, -2.007], [0.0, 5.676, -2.007], [-4.013, 4.257, 0.0], [-4.013, 9.932, 0.0], [0.0, 4.257, 0.0], [-2.007, 8.514, 0.0], [-6.02, 8.514, 0.0], [-2.007, 2.838, 0.0], [-2.007, 7.095, 2.007], [-6.02, 7.095, 2.007], [2.007, 7.095, 2.007], [-4.013, 5.676, 2.007], [-8.027, 5.676, 2.007], [0.0, 5.676, 2.007], [-4.013, 4.257, 4.013], [-4.013, 9.932, 4.013], [0.0, 4.257, 4.013], [-2.007, 8.514, 4.013], [-6.02, 8.514, 4.013], [-2.007, 2.838, 4.013], [-2.007, 7.095, 6.02], [-6.02, 7.095, 6.02], [2.007, 7.095, 6.02], [-4.013, 5.676, 6.02], [-8.027, 5.676, 6.02], [0.0, 5.676, 6.02], [-4.011, 4.199, 7.948], [-1.984, 2.824, 7.983], [-4.025, 9.961, 8.047], [2.001, 2.858, 8.028], [-2.033, 8.516, 8.052], [-0.014, 4.299, 8.08], [-3.85, 5.494, 9.98], [-2.048, 1.509, 10.052], [-5.967, 7.125, 10.054], [0.01, 0.033, 10.085], [-2.047, 7.139, 10.108], [-0.023, 5.724, 10.121], [-2.44, 3.58, 11.436], [1.857, 2.804, 12.148], [-4.172, 10.09, 12.198], [-0.135, 4.531, 12.296], [-2.511, 7.976, 12.462], [-5.135, 5.389, 12.702], [0.005, 8.113, 13.018], [-0.848, 1.749, 13.61], [-4.718, 8.974, 15.01], [-0.872, 6.088, 15.098], [-3.264, 3.768, 15.207], [-6.581, 6.043, 15.493], [2.236, 6.074, 16.692], [0.29, 3.2, 16.665], [-1.823, 9.04, 16.823], [-3.862, 6.276, 16.925], [-4.996, 9.145, 18.377], [-0.628, 6.066, 18.428], [-6.955, 6.259, 18.704], [-2.637, 3.227, 18.428], [-3.852, 6.049, 20.079], [0.224, 3.426, 20.126], [-1.711, 8.991, 19.98], [2.192, 6.257, 20.331], [-6.836, 6.186, 21.938], [-2.822, 3.334, 21.805], [-4.753, 8.939, 21.711], [-0.927, 6.186, 21.719], [-1.794, 8.981, 23.503], [2.206, 6.143, 23.538], [-3.778, 6.283, 23.558], [0.206, 3.319, 23.486], [-4.762, 9.05, 25.112], [-0.67, 6.27, 25.036], [-6.71, 6.133, 25.208], [-2.832, 3.555, 25.149]]}}, {"contact_face": "(110)", "contact_strains_percent": [-3.4, -3.4], "area_angstrom2": 91.1, "formula": "Ge101La18Sn37", "electron_barrier_eV": 0.54, "hole_barrier_eV": 0.11, "interface_energy_J_per_m2": 0.44, "rough_electron_barriers_at_the_semiconductors_upper_and_lower_faces_from_the_field_in_its_middle_eV": [0.42, 0.66], "depth_of_the_deepest_atom_whose_bonding_differs_from_the_bulks_angstrom": 3.9, "k_mesh": [4, 2, 1], "largest_force_eV_per_angstrom": 0.113, "relaxation_settled": true, "thickest_mixed_layer_angstrom": 3.4, "contact_atoms": 55, "contact_atoms_over_3.6_angstrom_from_the_semiconductors": 34, "structure_from_the_learned_potential": {"lattice_angstrom": [[8.027, 0.0, 0.0], [0.0, 11.351, 0.0], [-2.977, 3.939, 42.144]], "species": ["Sn", "Sn", "Sn", "Sn", "Sn", "Sn", "Ge", "Ge", "La", "Sn", "La", "La", "Ge", "Ge", "Ge", "Ge", "Ge", "Ge", "Ge", "Ge", "Ge", "La", "Ge", "Ge", "Ge", "Ge", "Ge", "Ge", "Ge", "Ge", "Ge", "Ge", "Ge", "Ge", "Ge", "Ge", "Ge", "Ge", "Ge", "Ge", "Ge", "Ge", "Ge", "Ge", "Ge", "Ge", "Ge", "Ge", "Ge", "Ge", "Ge", "Ge", "Ge", "Ge", "Ge", "Ge", "Ge", "Ge", "Ge", "Ge", "Ge", "Ge", "Ge", "Ge", "Ge", "Ge", "Ge", "Ge", "Ge", "Ge", "Ge", "Ge", "Ge", "Ge", "Ge", "Ge", "Ge", "Ge", "Ge", "Ge", "Ge", "Ge", "Ge", "Ge", "Ge", "Ge", "Ge", "Ge", "Ge", "Ge", "Ge", "Ge", "Ge", "Ge", "Ge", "Ge", "Ge", "Ge", "Ge", "Ge", "Ge", "Ge", "Ge", "Ge", "Ge", "Ge", "Ge", "Ge", "Ge", "Ge", "Ge", "La", "La", "Ge", "La", "La", "Sn", "Sn", "Sn", "La", "Sn", "Sn", "Sn", "Sn", "Sn", "Sn", "La", "La", "La", "Sn", "Sn", "Sn", "Sn", "Sn", "Sn", "Sn", "Sn", "Sn", "La", "La", "La", "Sn", "Sn", "Sn", "Sn", "Sn", "Sn", "Sn", "Sn", "Sn", "La", "La", "La", "Sn", "Sn", "Sn"], "cartesian_positions_angstrom": [[4.274, 9.952, -14.985], [4.156, 4.306, -14.995], [1.47, 2.45, -14.817], [1.556, 8.126, -14.877], [6.933, 0.528, -14.76], [6.912, 6.154, -14.708], [7.043, 3.394, -13.631], [1.443, 11.097, -13.423], [4.159, 1.471, -13.226], [4.307, 7.152, -13.174], [1.652, 5.291, -12.957], [6.898, 9.076, -12.911], [3.858, 9.868, -12.155], [1.768, 8.392, -11.927], [4.182, 3.925, -11.519], [7.808, 3.287, -11.264], [2.14, 2.52, -10.833], [5.755, 2.131, -10.366], [5.454, 10.881, -10.401], [6.057, 7.263, -10.256], [7.881, 5.562, -10.028], [1.734, 11.006, -10.252], [1.968, 6.94, -9.93], [4.13, 5.738, -9.879], [2.006, 2.792, -8.197], [4.096, 10.007, -8.176], [6.028, 8.454, -8.046], [1.948, 8.552, -8.02], [7.902, 10.032, -8.101], [5.972, 2.862, -8.001], [8.016, 4.225, -7.973], [3.981, 4.257, -7.936], [6.02, 7.095, -6.02], [6.02, 1.419, -6.02], [2.007, 7.095, -6.02], [2.007, 1.419, -6.02], [0.0, 0.0, -6.02], [0.0, 5.676, -6.02], [4.013, 0.0, -6.02], [4.013, 5.676, -6.02], [0.0, 9.932, -4.013], [0.0, 4.257, -4.013], [4.013, 9.932, -4.013], [4.013, 4.257, -4.013], [2.007, 2.838, -4.013], [2.007, 8.514, -4.013], [6.02, 2.838, -4.013], [6.02, 8.514, -4.013], [2.007, 1.419, -2.007], [2.007, 7.095, -2.007], [6.02, 1.419, -2.007], [6.02, 7.095, -2.007], [4.013, 5.676, -2.007], [4.013, 0.0, -2.007], [0.0, 5.676, -2.007], [0.0, 0.0, -2.007], [4.013, 4.257, 0.0], [4.013, 9.932, 0.0], [0.0, 4.257, 0.0], [0.0, 9.932, 0.0], [6.02, 8.514, 0.0], [6.02, 2.838, 0.0], [2.007, 8.514, 0.0], [2.007, 2.838, 0.0], [6.02, 7.095, 2.007], [6.02, 1.419, 2.007], [2.007, 7.095, 2.007], [2.007, 1.419, 2.007], [0.0, 0.0, 2.007], [0.0, 5.676, 2.007], [4.013, 0.0, 2.007], [4.013, 5.676, 2.007], [0.0, 9.932, 4.013], [0.0, 4.257, 4.013], [4.013, 9.932, 4.013], [4.013, 4.257, 4.013], [2.007, 2.838, 4.013], [2.007, 8.514, 4.013], [6.02, 2.838, 4.013], [6.02, 8.514, 4.013], [2.007, 1.419, 6.02], [2.007, 7.095, 6.02], [6.02, 1.419, 6.02], [6.02, 7.095, 6.02], [4.013, 5.676, 6.02], [4.013, 0.0, 6.02], [0.0, 5.676, 6.02], [0.0, 0.0, 6.02], [5.994, 8.545, 7.974], [8.02, 9.911, 7.983], [4.016, 4.239, 8.033], [6.036, 2.856, 8.014], [0.026, 4.274, 8.05], [2.015, 8.506, 8.056], [3.988, 9.972, 8.085], [1.992, 2.773, 8.102], [6.169, 7.236, 10.015], [4.052, 5.702, 10.007], [7.796, 11.199, 10.046], [5.894, 1.496, 10.043], [0.099, 5.694, 10.082], [2.112, 7.176, 10.127], [1.913, 1.3, 10.152], [3.991, 11.29, 10.206], [6.768, 9.294, 11.666], [3.662, 4.427, 12.168], [7.947, 4.273, 12.164], [5.707, 2.958, 12.16], [1.956, 2.706, 12.246], [2.858, 8.118, 12.377], [4.447, 10.219, 12.48], [5.741, 6.34, 12.894], [7.728, 0.933, 12.885], [0.602, 8.532, 13.319], [3.893, 1.584, 14.702], [1.39, 5.51, 14.732], [6.647, 3.589, 15.024], [1.449, 10.774, 15.073], [3.889, 7.469, 15.267], [6.578, 9.266, 15.391], [6.677, 0.906, 16.518], [4.028, 4.482, 16.521], [1.244, 2.622, 16.501], [6.632, 6.262, 16.666], [3.848, 10.208, 16.833], [1.293, 8.182, 16.873], [6.595, 3.531, 18.631], [1.177, 11.15, 18.55], [3.94, 7.258, 18.672], [1.32, 5.277, 18.367], [3.901, 1.695, 18.379], [6.573, 9.207, 18.675], [1.265, 2.578, 20.267], [3.872, 10.137, 20.308], [6.626, 6.378, 20.306], [6.51, 0.647, 20.251], [1.204, 8.26, 20.251], [3.9, 4.415, 20.293], [3.896, 1.607, 22.031], [6.575, 9.194, 22.097], [1.242, 5.425, 21.987], [6.589, 3.5, 22.039], [1.193, 11.093, 21.986], [3.927, 7.275, 22.029], [6.556, 0.69, 23.779], [1.204, 8.218, 23.778], [3.892, 4.419, 23.778], [3.873, 10.119, 23.704], [6.585, 6.32, 23.735], [1.198, 2.567, 23.678], [1.252, 11.088, 25.409], [3.919, 7.29, 25.431], [6.587, 3.547, 25.532], [3.934, 1.619, 25.587], [6.548, 9.228, 25.588], [1.258, 5.399, 25.472]]}, "structure_relaxed_in_r2scan": {"lattice_angstrom": [[8.027, 0.0, 0.0], [0.0, 11.351, 0.0], [-3.013, 3.919, 42.244]], "species": ["Sn", "Sn", "Sn", "Sn", "Sn", "Sn", "Ge", "Ge", "La", "Sn", "La", "La", "Ge", "Ge", "Ge", "Ge", "Ge", "Ge", "Ge", "Ge", "Ge", "La", "Ge", "Ge", "Ge", "Ge", "Ge", "Ge", "Ge", "Ge", "Ge", "Ge", "Ge", "Ge", "Ge", "Ge", "Ge", "Ge", "Ge", "Ge", "Ge", "Ge", "Ge", "Ge", "Ge", "Ge", "Ge", "Ge", "Ge", "Ge", "Ge", "Ge", "Ge", "Ge", "Ge", "Ge", "Ge", "Ge", "Ge", "Ge", "Ge", "Ge", "Ge", "Ge", "Ge", "Ge", "Ge", "Ge", "Ge", "Ge", "Ge", "Ge", "Ge", "Ge", "Ge", "Ge", "Ge", "Ge", "Ge", "Ge", "Ge", "Ge", "Ge", "Ge", "Ge", "Ge", "Ge", "Ge", "Ge", "Ge", "Ge", "Ge", "Ge", "Ge", "Ge", "Ge", "Ge", "Ge", "Ge", "Ge", "Ge", "Ge", "Ge", "Ge", "Ge", "Ge", "Ge", "Ge", "Ge", "Ge", "Ge", "La", "La", "Ge", "La", "La", "Sn", "Sn", "Sn", "La", "Sn", "Sn", "Sn", "Sn", "Sn", "Sn", "La", "La", "La", "Sn", "Sn", "Sn", "Sn", "Sn", "Sn", "Sn", "Sn", "Sn", "La", "La", "La", "Sn", "Sn", "Sn", "Sn", "Sn", "Sn", "Sn", "Sn", "Sn", "La", "La", "La", "Sn", "Sn", "Sn"], "cartesian_positions_angstrom": [[4.264, 9.964, -15.017], [4.129, 4.297, -15.063], [1.472, 2.444, -14.871], [1.563, 8.146, -14.871], [6.941, 0.507, -14.897], [6.963, 6.178, -14.757], [7.091, 3.404, -13.666], [1.487, 11.091, -13.433], [4.209, 1.496, -13.261], [4.259, 7.246, -13.228], [1.658, 5.294, -12.877], [6.943, 9.112, -12.974], [3.852, 9.895, -12.213], [1.734, 8.366, -11.923], [4.122, 3.882, -11.462], [7.782, 3.304, -11.266], [2.115, 2.486, -10.76], [5.722, 2.129, -10.353], [5.428, 10.836, -10.402], [6.084, 7.269, -10.303], [7.865, 5.543, -9.988], [1.758, 10.968, -10.283], [1.977, 6.897, -9.92], [4.161, 5.73, -9.866], [1.992, 2.814, -8.147], [4.125, 9.96, -8.146], [6.068, 8.428, -8.065], [1.937, 8.542, -8.024], [7.91, 10.047, -8.118], [5.96, 2.866, -7.989], [8.005, 4.219, -7.948], [3.97, 4.262, -7.924], [6.02, 7.095, -6.02], [6.02, 1.419, -6.02], [2.007, 7.095, -6.02], [2.007, 1.419, -6.02], [0.0, 0.0, -6.02], [0.0, 5.676, -6.02], [4.013, 0.0, -6.02], [4.013, 5.676, -6.02], [0.0, 9.932, -4.013], [0.0, 4.257, -4.013], [4.013, 9.932, -4.013], [4.013, 4.257, -4.013], [2.007, 2.838, -4.013], [2.007, 8.514, -4.013], [6.02, 2.838, -4.013], [6.02, 8.514, -4.013], [2.007, 1.419, -2.007], [2.007, 7.095, -2.007], [6.02, 1.419, -2.007], [6.02, 7.095, -2.007], [4.013, 5.676, -2.007], [4.013, 0.0, -2.007], [0.0, 5.676, -2.007], [0.0, 0.0, -2.007], [4.013, 4.257, 0.0], [4.013, 9.932, 0.0], [0.0, 4.257, 0.0], [0.0, 9.932, 0.0], [6.02, 8.514, 0.0], [6.02, 2.838, 0.0], [2.007, 8.514, 0.0], [2.007, 2.838, 0.0], [6.02, 7.095, 2.007], [6.02, 1.419, 2.007], [2.007, 7.095, 2.007], [2.007, 1.419, 2.007], [0.0, 0.0, 2.007], [0.0, 5.676, 2.007], [4.013, 0.0, 2.007], [4.013, 5.676, 2.007], [0.0, 9.932, 4.013], [0.0, 4.257, 4.013], [4.013, 9.932, 4.013], [4.013, 4.257, 4.013], [2.007, 2.838, 4.013], [2.007, 8.514, 4.013], [6.02, 2.838, 4.013], [6.02, 8.514, 4.013], [2.007, 1.419, 6.02], [2.007, 7.095, 6.02], [6.02, 1.419, 6.02], [6.02, 7.095, 6.02], [4.013, 5.676, 6.02], [4.013, 0.0, 6.02], [0.0, 5.676, 6.02], [0.0, 0.0, 6.02], [5.987, 8.551, 7.961], [8.016, 9.903, 7.965], [4.031, 4.236, 8.032], [6.043, 2.856, 7.995], [0.026, 4.271, 8.036], [2.014, 8.509, 8.046], [3.984, 9.973, 8.08], [1.991, 2.781, 8.084], [6.167, 7.216, 9.979], [4.039, 5.714, 9.996], [7.787, 11.218, 10.001], [5.875, 1.492, 10.007], [0.095, 5.676, 10.055], [2.092, 7.183, 10.118], [1.905, 1.3, 10.122], [3.984, 11.279, 10.203], [6.772, 9.276, 11.646], [3.712, 4.39, 12.149], [7.928, 4.294, 12.136], [5.731, 2.874, 12.119], [1.93, 2.737, 12.196], [2.813, 8.103, 12.36], [4.457, 10.199, 12.492], [5.74, 6.375, 12.895], [7.763, 0.859, 12.885], [0.555, 8.539, 13.281], [3.958, 1.62, 14.69], [1.438, 5.597, 14.606], [6.697, 3.646, 15.08], [1.502, 10.805, 15.075], [3.96, 7.476, 15.314], [6.61, 9.27, 15.395], [6.699, 0.911, 16.538], [3.989, 4.524, 16.584], [1.255, 2.682, 16.498], [6.659, 6.301, 16.736], [3.867, 10.22, 16.838], [1.313, 8.213, 16.875], [6.615, 3.534, 18.695], [1.189, 11.159, 18.569], [3.928, 7.287, 18.686], [1.333, 5.282, 18.336], [3.908, 1.7, 18.399], [6.578, 9.234, 18.688], [1.25, 2.555, 20.344], [3.859, 10.122, 20.377], [6.576, 6.358, 20.356], [6.508, 0.656, 20.268], [1.166, 8.256, 20.265], [3.894, 4.412, 20.299], [3.903, 1.612, 22.054], [6.587, 9.21, 22.099], [1.25, 5.421, 21.966], [6.58, 3.514, 22.067], [1.207, 11.088, 22.03], [3.942, 7.277, 22.061], [6.538, 0.677, 23.817], [1.177, 8.218, 23.838], [3.871, 4.43, 23.791], [3.848, 10.122, 23.728], [6.579, 6.344, 23.756], [1.174, 2.549, 23.674], [1.232, 11.112, 25.508], [3.911, 7.308, 25.472], [6.597, 3.535, 25.521], [3.928, 1.615, 25.653], [6.542, 9.236, 25.636], [1.275, 5.394, 25.481]]}}], "notes_on_the_results": {"notes": ["at hole barriers under 0.02 eV the Fermi level is inside r²SCAN's own valence band, whose holes may hold the barrier up", "in all of its cells the two crystals have mixed, so the interface isn't abrupt: the barrier there is that of the mixed layer found, and not of the contact's own crystal and face, and the interface energy includes the heat of that reaction, as far as this thin cell and short search let it go", "the search could add or remove atoms at the chemical potentials given, as if from a reservoir, and the interface energy includes what that gained; had the two crystals been their only source, with pure elements left over, the same cells would give 1.13 J/m², or less if those elements reacted in turn"]}, "run_times": ["structure search with the learned potential PET-MAD, 2 runs (117 to 156 atoms): 597 to 721 s each on 16 vCPUs (AMD EPYC).", "r²SCAN relaxation in our DFT code, 2 runs (117 to 156 atoms): 148 to 159 s each on 16 vCPUs (AMD EPYC, Intel Xeon).", "r²SCAN single point in our DFT code (117 atoms): 1,374 s on 16 vCPUs (AMD EPYC).", "r²SCAN single point in our DFT code (156 atoms): 99 s on 60 vCPUs (AMD EPYC)."]}